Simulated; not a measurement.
{"formula": "Mg4Pt15Zn", "space_group": "P4/mmm", "property": "orbital make-up of the electronic states", "method": {"name": "r²SCAN, with Löwdin's projections of the states", "program": "our DFT code", "known_error": "In our tests on 61 crystals, our DFT code and VASP agreed within 0.05 eV on a centre and 1 point on a share nine times in ten, but another choice of orbitals often changes a share by 10 to 60% of itself, and typically moves a centre by 0.1 eV, or by 0.3 for an early metal's d and 0.7 for a metal's p."}, "notes": ["Our DFT code projects the states on free atoms' orbitals, made orthogonal by Löwdin's method, and our own script averages over energy, so counts and shares are approximate.", "A shell's centre is the mean energy of the middle 80% of its filled states, over all its element's atoms, and its marks are the means around their 10% and 90% points. Its count includes its share of the bonds, so a formally empty shell has one too.", "In our tests against measurement (in arXiv:1505.05245 and arXiv:2007.11150), r²SCAN put the d states of Zn and Cd 1.6 to 3.2 eV too high.", "Energies are from the Fermi level, and states are counted down to −12 eV, or −17 for Zn 3d. A shell may have gaps between its marks, so its centre is a mean and needn't be a level. Weight in a distant band can pull a mark far out, and the centre too.", "Densities of states are of both spins, and are converged to about 5%, except beside narrow peaks and in dips. Those at the Fermi level are averaged over about 0.1 eV, so beside a steep edge they take in its tail.", "The rest of the states lies in shells that aren't named, such as most elements' outer s, or in no orbital, as between the atoms. Most metals' empty p shells aren't projected on, so their neighbours' counts and shares take in part of that weight.", "These states are calculated without spin–orbit coupling, which would split Pt 5d."], "structure": {"cell": {"a": 3.922, "c": 19.605}, "sites": [["Mg", "2g", 0, 0, 0.1984], ["Mg", "2g", 0, 0, 0.3997], ["Pt", "1c", 0.5, 0.5, 0], ["Pt", "2e", 0, 0.5, 0.5], ["Pt", "2h", 0.5, 0.5, 0.199], ["Pt", "2h", 0.5, 0.5, 0.3996], ["Pt", "4i", 0, 0.5, 0.0982], ["Pt", "4i", 0, 0.5, 0.2993], ["Zn", "1a", 0, 0, 0]], "relaxed_in": "r²SCAN", "starting_structure": "a guess, made by putting other elements into another crystal's structure, and relaxing or resizing it with learned potentials"}, "values": {"filled_shells": {"Pt 5d": {"electrons_per_atom": 9.1, "centre_eV": -3.34, "lower_mark_eV": -5.7, "upper_mark_eV": -1.1}, "Zn 3d": {"electrons_per_atom": 10.0, "centre_eV": -7.14, "lower_mark_eV": -7.5, "upper_mark_eV": -5.8}}, "states_at_the_fermi_level_per_eV_per_atom": 0.93, "mean_states_per_eV_per_atom_in_ranges_from_the_fermi_level": {"−1.5 to 0 eV": 0.86, "−0.3 to 0 eV": 0.8, "0 to 0.3 eV": 0.84, "0 to 1.5 eV": 0.35}, "shares_at_the_fermi_level_percent": {"Pt 5d": 74, "the rest": 26}, "states_at_the_fermi_level_per_eV_per_atom_of_its_element": {"Pt 5d": 0.92, "Zn 3d": 0.023}}, "ground_state": {"method": "r²SCAN", "program": "our DFT code", "energy_above_hull_meV_per_atom": 0, "magnetic_order": "none"}, "notes_on_the_results": {"notes": ["Within 1.5 eV of the Fermi level the density of states, per eV and atom and averaged over about 0.1 eV, is highest (1.74) at the lower end of that range. Within 1.5 eV of the Fermi level it is lowest (0.096) at +1.40 eV."]}, "run_times": {"this_property": ["Our DFT code, r²SCAN single point with density of states (20 atoms, 243 k-points, 1,156-point k-mesh for the density of states): 50 s on 16 vCPUs (AMD EPYC)."]}}